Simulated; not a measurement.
{"formula": "CaMg2VF8", "space_group": "Cmmm", "property": "band gap", "method": {"name": "HSE06, without phonons or spin–orbit coupling", "program": "dft", "known_error": "In our tests on 44 magnetic insulators of 3d metals, HSE06 missed the measured gap, mostly an edge of absorption, by 0.7 eV on average, and was usually too wide."}, "notes": ["Excitations within a partly filled d shell can absorb light far below this gap.", "Coordinates of k are in the reciprocal axes of the conventional cell.", "The remaining notes are on the crystal's structure and ground state.", "r²SCAN+U can choose the wrong magnetic order, or give one to a crystal that really has none."], "caution": "The crystal's structure or ground state is in some doubt; see the notes after the results.", "structure": {"cell": {"a": 6.82, "b": 6.876, "c": 6.368}, "sites": [["Ca", "2a", 0, 0, 0], ["Mg", "4l", 0, 0.5, 0.2561], ["V", "2d", 0, 0, 0.5], ["F", "4i", 0, 0.322, 0], ["F", "4j", 0, 0.3083, 0.5], ["F", "8o", 0.2123, 0, 0.2656]], "relaxed_in": "r²SCAN+U (U = 1 eV on V)", "starting_structure": "a calculated one from the Alexandria database"}, "values": {"band_gap_eV": 3.89, "gap_type": "direct", "valence_top_at": "Γ", "conduction_bottom_at": "Γ", "least_direct_gap_eV": 3.89, "sizes_of_the_largest_moments_within_atomic_spheres_μB": {"V": 2.28}}, "ground_state": {"method": "r²SCAN+U", "program": "dft", "energy_above_hull_meV_per_atom": 43, "band_gap_eV": 2.88, "magnetic_order": "ferromagnetic", "kind_of_order_is_decided_in_this_method": false}, "notes_on_the_results": {"notes": ["Both edges belong to the majority spin.", "The valence bands are as high at the zone-boundary point k = (0, 0, 0.5), to within 0.01 eV.", "The remaining notes are on the crystal's structure and ground state.", "The magnetic order is undecided, since the lowest states are too close to rank with confidence.", "The gap depends on the order: in r²SCAN+U and on the same k-points, another state, with opposed spins and no net moment, has a gap that is 0.12 eV wider."]}, "run_times": {"this_property": ["HSE06 single point with band energies (12 atoms, 54 k-points, bands at 4 k-points, spin-polarised): 30 s on 16 vCPUs (AMD EPYC)."]}}